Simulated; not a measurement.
{"formula": "TaIrB", "space_group": "Pmma", "property": "Mössbauer parameters", "of": {"nucleus": "193Ir"}, "method": {"name": "r²SCAN", "program": "dft", "known_error": "These runs use's own PAW data, which differ from the ground state's."}, "notes": ["Spin–orbit coupling is left out, which can move the gradients at and beside Ta and Ir. In our tests it moved some heavy elements' by next to nothing, and Bi's in Bi₂Se₃ by over half."], "values": {"sites": {"Ir1": {"isomer_shift_mm_per_s": 0.64, "quadrupole_splitting_mm_per_s": -0.91, "Vzz_1e21_V_per_m2": -5.63, "asymmetry": 0.55, "Vzz_axis": "along b"}, "Ir2": {"isomer_shift_mm_per_s": 0.55, "quadrupole_splitting_mm_per_s": -1.05, "Vzz_1e21_V_per_m2": -6.35, "asymmetry": 0.67, "Vzz_axis": "at 66° to its shortest bond (to B)"}}, "mean_isomer_shift_mm_per_s": 0.58}, "structure": {"cell": {"a": 10.461, "b": 3.508, "c": 6.09}, "sites": [["Ta", "2e", 0.25, 0, 0.1452], ["Ta", "4i", 0.041, 0, 0.7759], ["Ir", "2f", 0.25, 0.5, 0.8051], ["Ir", "4j", 0.1233, 0.5, 0.4212], ["B", "2e", 0.25, 0, 0.568], ["B", "4j", 0.086, 0.5, 0.0486]], "relaxed_in": "r²SCAN", "starting_structure": "a calculated one from the Alexandria database"}, "ground_state": {"method": "r²SCAN", "program": "dft", "energy_above_hull_meV_per_atom": 95, "magnetic_order": "none"}, "notes_on_the_results": {"notes": ["The parameters are for atoms at rest. Velocities are for the γ ray of 73 keV. The splitting has the sign of eQVzz, for the ground level's tabulated quadrupole moment Q of +751 mb (Stone, IAEA, INDC(NDS)-0833, 2021). A site's number counts its element's sites in the structure's order.", "By Löwdin's projections in the DFT code, Ir1's d orbitals hold 7.78 electrons, and dxy + dx²−y² − (dxz + dyz)/2 − dz² is −0.17, with z along the axis of Vzz; Ir2's d orbitals hold 7.82 electrons, and dxy + dx²−y² − (dxz + dyz)/2 − dz² is +0.01, with z along the axis of Vzz. These counts move charge from anions to cations, so they compare only between sites with like neighbours, and to about 0.03 electron. A positive imbalance makes Vzz more positive, but uneven p orbitals, which aren't counted, often outweigh it.", "The isomer shift is against Ir metal, from the density at the nucleus by a straight line that is fitted to the measured shifts of 7 sites. So few sites make the known error itself unsure, and five of them are complex ions, which we calculated in salts of our own choice."]}, "run_times": {"this_property": ["r²SCAN single point with electric field gradients (18 atoms, 880 k-points): 4.3 min on 4 vCPUs (Intel Xeon).", "r²SCAN single point with electric field gradients on a coarser k-mesh as a check (18 atoms, 392 k-points): 99 s on 4 vCPUs (Intel Xeon).", "r²SCAN single point (18 atoms, 392 k-points): 22 s on 16 vCPUs (Intel Xeon).", "Together these used 30 vCPU-minutes."]}}